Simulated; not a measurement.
{"material": "amorphous SiO₂/largely crystalline HfO₂ with an oxide layer of 50% Ca and 50% V", "family": "dipole layers between amorphous silica and largely crystalline hafnia", "design": {"dopant": "V", "codopant": "Ca", "share": 50}, "added_cations_1e14_per_cm2": {"Ca": 3.63, "V": 3.63}, "method": "Learned potentials made this structure. NEP89 quenched the two films, and PET-MAD relaxed them, and then, with every mass set to 25 u, melted the middle of the stack at 5000 K, held it at 3200 K for 4.5 ps, cooled it to 1400 K in 9 ps and then to 100 K, and relaxed it. r²SCAN at 500 eV (PAW, Γ point, dipole correction) then relaxed it for up to 12 steps, towards 0.12 eV/Å. Atoms tagged 0 stayed where the potentials put them, and those tagged 2 moved as one body. The undoped stacks' and crystalline oxides' values were calculated beforehand in the DFT code, with the same PAW files. A threshold shift is the vacuum step of a blank, which is the same stack with a layer of HfO₂, less this stack's.", "check_against_measurements": "This method missed its check: for six elements, differences between mean shifts were 0.32 V off, where 0.25 was allowed and predicting no change gives 0.44. That supports a large change's direction, and not its size. The other quantities are unchecked. No measured shift was compared for Ca. No measured shift was compared for V.", "limits": "There is no silicon channel, gate metal or fixed charge, and the layer was put at the interface by hand. The potentials have no explicit long-range electrostatics. PET-MAD's energies favour large dipoles more than r²SCAN's do, so it probably exaggerates differences between layers. The slab's free faces can set its gap. The melt's height is fixed by an assumed volume for each oxide, which the added thickness mostly repeats.", "note": "This is one small glass. Its step scatters from glass to glass by 0.6 to 1.2 V, depending on the layer, so only the mean of many is a prediction. A state's shares are as the DFT code divides it among the atoms, and another division would give other shares.", "zero_of_the_shifts": "The blank only adds HfO₂ to HfO₂, which should shift nothing, yet its vacuum step lies 0.26 ± 0.05 V from that of the stack with no layer, for an unknown cause. So the zero of these shifts is unsure by about that much, and those from the blank were mostly more negative than the measured ones.", "threshold_shift_of_all_cells_V": {"mean": -0.454, "standard_error": 0.074, "cells": 126, "mean_from_the_stack_with_no_layer": -0.197}, "r2SCAN": {"vacuum_step_hafnia_less_silica_eV": -1.446, "slab_gap_eV": 2.739, "highest_filled_state_shares": {"O": 0.93, "Si": 0.04, "Hf": 0.0, "Ca": 0.03, "V": 0.0}, "lowest_empty_state_shares": {"O": 0.25, "Si": 0.0, "Hf": 0.04, "Ca": 0.0, "V": 0.7}, "threshold_shift_V": 0.47, "largest_force_left_eV_per_angstrom": 0.085, "dopants": {"Ca": {"effective_coordination_number": 4.26, "oxygen_bond_angstrom": 2.297, "share_of_its_oxygens_on_Si": 0.31, "share_of_its_oxygens_on_Hf": 0.44}, "V": {"effective_coordination_number": 3.75, "oxygen_bond_angstrom": 1.71, "share_of_its_oxygens_on_Si": 0.12, "share_of_its_oxygens_on_Hf": 0.62}}, "Si_O_Si_bridges": 45, "oxygens_on_one_Si": 6, "O_O_bonds": 0}, "structure_from_the_learned_potentials": {"cell_angstrom": [10.5, 10.5, 29.0], "elements": "O O O O O O Si O Si Si Si O O O O O Si Si Si O O O O O O Si Si Si O O O Si O O O O Si O O O O Si O O O O Si Si O O Si Si O O Si O O O O O Si Si Si Si O O O Si O O O Si O O Hf O O Hf O Hf O O O Hf O Hf O O O O Hf O Hf Hf Hf Hf O O O O O O Hf O O O Hf O Hf O O O O Hf O O Hf Hf O O O Hf O O Hf O Hf O O O Hf Hf O O O Hf Hf O O O O Hf O O O Ca Ca V O Ca O V O V O O O O O O O O O V O Ca", "tags": "1011100110110100010100100110001000010111100100001000111100111110010101012111221222212211122121112112112221111211222212122112211221112212211122211111111111111111111111", "positions_angstrom": [[7.793, 2.644, 9.636], [5.072, 6.774, 6.363], [5.555, 6.019, 9.806], [8.056, 4.404, 11.6], [1.385, 8.118, 11.829], [7.881, 7.636, 6.026], [1.552, 8.604, 6.368], [5.831, 8.576, 10.523], [4.052, 5.452, 9.746], [4.148, 9.952, 6.201], [8.406, 0.138, 11.524], [3.178, 6.368, 10.77], [2.979, 3.093, 6.27], [3.635, 1.997, 12.249], [3.766, 5.393, 8.093], [9.77, 1.144, 8.458], [4.413, 2.364, 6.502], [5.837, 9.017, 12.084], [8.202, 1.289, 8.862], [4.058, 3.964, 10.44], [1.189, 4.68, 7.852], [5.832, 3.13, 6.194], [1.914, 0.091, 12.024], [2.469, 7.542, 7.233], [9.342, 5.638, 5.305], [1.617, 6.585, 11.319], [3.465, 0.478, 11.746], [9.357, 4.074, 5.752], [6.7, 7.83, 8.218], [0.802, 9.751, 7.232], [0.996, 6.576, 9.81], [0.252, 5.694, 8.713], [4.373, 0.968, 5.654], [9.897, 6.681, 7.713], [2.63, 5.498, 5.77], [7.872, 6.841, 10.404], [3.447, 0.871, 8.655], [8.476, 1.707, 11.933], [0.704, 9.823, 9.799], [6.068, 2.702, 11.637], [9.776, 6.395, 11.982], [7.42, 2.819, 6.474], [1.883, 1.278, 8.472], [4.516, 4.213, 13.121], [0.444, 3.66, 5.664], [4.423, 2.023, 8.09], [1.805, 4.212, 6.395], [0.62, 0.262, 8.471], [7.267, 9.841, 12.346], [3.784, 10.035, 7.794], [9.432, 7.019, 6.173], [6.34, 7.835, 6.64], [4.546, 9.959, 12.404], [9.652, 4.926, 9.641], [6.487, 7.323, 9.734], [1.213, 3.449, 14.864], [8.34, 2.939, 5.066], [7.462, 1.465, 7.407], [6.035, 7.766, 13.032], [3.777, 0.495, 10.166], [4.56, 3.253, 11.818], [8.894, 5.638, 10.903], [4.258, 4.143, 14.74], [3.541, 6.37, 6.818], [8.438, 3.956, 7.15], [7.994, 0.064, 9.927], [2.795, 9.296, 5.496], [7.611, 2.91, 11.222], [5.598, 9.187, 6.076], [9.792, 9.843, 11.951], [0.24, 7.899, 5.629], [0.828, 9.569, 11.388], [7.864, 3.312, 21.916], [1.4, 3.301, 17.976], [2.164, 2.028, 16.257], [7.697, 6.813, 15.199], [7.863, 10.313, 21.917], [4.025, 1.558, 22.413], [5.54, 4.726, 15.486], [1.359, 6.807, 23.508], [7.907, 1.56, 23.874], [10.391, 6.809, 22.115], [10.39, 3.309, 22.117], [7.797, 3.463, 19.712], [2.654, 5.058, 23.885], [1.36, 3.307, 23.509], [5.672, 8.442, 16.367], [3.039, 9.138, 17.774], [9.028, 1.725, 20.244], [7.907, 5.06, 23.872], [6.614, 3.307, 23.503], [0.97, 6.483, 18.858], [9.277, 5.058, 22.401], [2.642, 3.038, 19.657], [5.208, 5.111, 18.75], [8.019, 10.43, 19.706], [0.213, 1.558, 23.929], [3.478, 5.014, 20.199], [2.303, 0.181, 15.498], [5.467, 1.557, 23.934], [0.63, 8.62, 16.759], [7.006, 9.182, 18.593], [1.36, 10.307, 23.509], [0.213, 5.059, 23.931], [2.613, 6.811, 21.927], [6.404, 6.808, 18.358], [7.632, 7.985, 16.655], [9.274, 3.464, 18.3], [2.785, 10.367, 19.68], [10.39, 10.308, 22.118], [4.792, 10.373, 18.943], [3.85, 1.582, 20.374], [5.138, 10.308, 22.122], [6.614, 6.807, 23.502], [2.654, 1.561, 23.886], [5.466, 8.557, 23.934], [2.614, 6.934, 19.819], [9.277, 1.558, 22.401], [9.817, 10.263, 18.748], [2.612, 3.312, 21.926], [7.864, 6.812, 21.916], [7.85, 6.682, 19.818], [6.575, 1.642, 19.555], [2.655, 8.56, 23.883], [4.026, 8.558, 22.412], [3.909, 6.669, 18.268], [5.029, 8.461, 18.222], [5.467, 5.058, 23.934], [7.906, 8.559, 23.871], [6.779, 4.047, 18.065], [10.481, 8.327, 18.652], [10.341, 1.82, 18.561], [0.212, 8.557, 23.931], [5.138, 3.308, 22.122], [4.333, 3.278, 18.505], [6.614, 10.307, 23.503], [9.278, 8.558, 22.401], [8.964, 7.038, 18.022], [1.299, 1.453, 19.932], [3.962, 8.491, 20.262], [5.138, 6.807, 22.12], [4.025, 5.057, 22.413], [2.612, 10.314, 21.927], [1.456, 8.781, 19.922], [8.21, 1.193, 17.502], [10.463, 5.146, 17.393], [6.982, 3.113, 16.11], [1.454, 5.047, 14.309], [1.591, 5.488, 12.572], [5.052, 6.953, 14.783], [8.596, 9.535, 15.754], [2.22, 9.105, 16.217], [6.418, 5.112, 20.314], [8.991, 0.717, 16.089], [3.777, 2.738, 15.345], [2.937, 8.049, 15.224], [2.968, 1.298, 18.021], [0.161, 1.292, 16.561], [0.426, 5.953, 15.2], [8.947, 8.45, 20.28], [5.646, 1.441, 16.984], [3.099, 5.313, 14.958], [9.013, 5.133, 20.256], [5.096, 1.539, 18.49], [8.415, 1.725, 14.942], [8.429, 7.68, 13.272]]}, "structure_after_r2SCAN": {"cell_angstrom": [10.5, 10.5, 29.0], "elements": "O O O O O O Si O Si Si Si O O O O O Si Si Si O O O O O O Si Si Si O O O Si O O O O Si O O O O Si O O O O Si Si O O Si Si O O Si O O O O O Si Si Si Si O O O Si O O O Si O O Hf O O Hf O Hf O O O Hf O Hf O O O O Hf O Hf Hf Hf Hf O O O O O O Hf O O O Hf O Hf O O O O Hf O O Hf Hf O O O Hf O O Hf O Hf O O O Hf Hf O O O Hf Hf O O O O Hf O O O Ca Ca V O Ca O V O V O O O O O O O O O V O Ca", "tags": "1011100110110100010100100110001000010111100100001000111100111110010101012111221222212211122121112112112221111211222212122112211221112212211122211111111111111111111111", "positions_angstrom": [[7.822, 2.653, 9.615], [5.072, 6.774, 6.363], [5.734, 5.922, 9.725], [7.96, 4.404, 11.566], [1.485, 8.215, 11.714], [7.881, 7.636, 6.026], [1.552, 8.604, 6.368], [5.831, 8.511, 10.549], [4.191, 5.477, 9.678], [4.148, 9.952, 6.201], [8.42, 0.157, 11.508], [3.413, 6.602, 10.565], [2.979, 3.093, 6.27], [3.638, 2.119, 12.261], [3.766, 5.393, 8.093], [9.77, 1.144, 8.458], [4.413, 2.364, 6.502], [5.826, 9.057, 12.078], [8.202, 1.289, 8.862], [4.041, 4.025, 10.396], [1.189, 4.68, 7.852], [5.832, 3.13, 6.194], [1.919, 0.203, 12.038], [2.469, 7.542, 7.233], [9.342, 5.638, 5.305], [1.882, 6.77, 11.092], [3.475, 0.591, 11.759], [9.357, 4.074, 5.752], [6.7, 7.83, 8.218], [0.802, 9.751, 7.232], [1.084, 6.635, 9.707], [0.252, 5.694, 8.713], [4.373, 0.968, 5.654], [9.897, 6.681, 7.713], [2.63, 5.498, 5.77], [7.96, 6.91, 10.437], [3.447, 0.871, 8.655], [8.47, 1.722, 11.923], [0.711, 9.855, 9.801], [6.036, 2.638, 11.534], [9.619, 6.278, 12.244], [7.42, 2.819, 6.474], [1.883, 1.278, 8.472], [4.716, 4.454, 12.908], [0.444, 3.66, 5.664], [4.423, 2.023, 8.09], [1.805, 4.212, 6.395], [0.62, 0.262, 8.471], [7.278, 9.855, 12.313], [3.784, 10.035, 7.794], [9.432, 7.019, 6.173], [6.34, 7.835, 6.64], [4.561, 10.046, 12.381], [9.713, 4.986, 9.746], [6.56, 7.308, 9.736], [1.317, 4.184, 14.793], [8.34, 2.939, 5.066], [7.462, 1.465, 7.407], [6.002, 7.876, 13.118], [3.777, 0.555, 10.179], [4.594, 3.331, 11.765], [8.885, 5.641, 11.004], [4.48, 4.812, 14.468], [3.541, 6.37, 6.818], [8.438, 3.956, 7.15], [7.994, 0.063, 9.921], [2.795, 9.296, 5.496], [7.584, 2.903, 11.191], [5.598, 9.187, 6.076], [9.816, 9.881, 11.945], [0.24, 7.899, 5.629], [0.862, 9.664, 11.384], [8.18, 4.429, 21.802], [1.633, 4.34, 17.892], [2.355, 2.884, 16.165], [8.104, 7.361, 15.406], [8.179, 11.43, 21.803], [4.341, 2.675, 22.3], [5.722, 5.522, 15.165], [1.676, 7.924, 23.395], [8.223, 2.677, 23.76], [10.708, 7.926, 22.001], [10.707, 4.426, 22.003], [8.087, 4.556, 19.598], [2.97, 6.175, 23.771], [1.676, 4.424, 23.395], [5.965, 9.363, 16.245], [3.305, 10.134, 17.661], [9.316, 2.845, 20.136], [8.223, 6.176, 23.758], [6.93, 4.424, 23.389], [1.293, 7.545, 18.769], [9.593, 6.175, 22.287], [2.903, 4.114, 19.555], [5.471, 6.164, 18.706], [8.321, 11.512, 19.576], [0.53, 2.674, 23.815], [3.791, 6.113, 20.107], [2.487, 1.055, 15.363], [5.784, 2.674, 23.821], [0.829, 9.63, 16.723], [7.275, 10.115, 18.644], [1.676, 11.424, 23.395], [0.529, 6.176, 23.817], [2.93, 7.928, 21.814], [6.695, 7.806, 18.216], [7.889, 8.801, 16.598], [9.49, 4.514, 18.095], [3.101, 11.459, 19.567], [10.706, 11.424, 22.004], [5.095, 11.488, 18.696], [4.16, 2.677, 20.241], [5.454, 11.424, 22.008], [6.93, 7.923, 23.388], [2.97, 2.678, 23.772], [5.783, 9.673, 23.82], [2.93, 8.033, 19.7], [9.593, 2.675, 22.288], [10.182, 11.328, 18.742], [2.928, 4.429, 21.812], [8.181, 7.928, 21.802], [8.114, 7.782, 19.731], [6.849, 2.744, 19.484], [2.971, 9.677, 23.769], [4.342, 9.674, 22.298], [4.21, 7.72, 18.121], [5.331, 9.534, 18.106], [5.783, 6.174, 23.82], [8.222, 9.676, 23.757], [6.997, 5.09, 17.984], [10.762, 9.384, 18.652], [10.62, 2.896, 18.486], [0.529, 9.673, 23.817], [5.454, 4.424, 22.008], [4.546, 4.36, 18.36], [6.93, 11.423, 23.39], [9.594, 9.674, 22.287], [9.271, 8.07, 17.998], [1.589, 2.548, 19.873], [4.307, 9.595, 20.123], [5.454, 7.924, 22.006], [4.341, 6.174, 22.299], [2.928, 11.43, 21.813], [1.794, 9.852, 19.843], [8.46, 2.079, 17.594], [10.753, 6.225, 17.277], [7.483, 4.441, 15.97], [1.581, 5.682, 14.074], [1.711, 5.686, 12.292], [4.953, 7.709, 15.012], [8.808, 10.438, 15.806], [2.409, 10.025, 16.151], [6.716, 6.198, 20.238], [9.174, 1.61, 16.127], [3.945, 3.544, 15.272], [3.001, 8.858, 15.183], [3.171, 2.308, 17.917], [0.349, 2.218, 16.524], [0.686, 6.754, 14.93], [9.274, 9.528, 20.196], [6.028, 2.678, 16.877], [3.289, 5.989, 14.525], [9.307, 6.234, 20.13], [5.427, 2.682, 18.36], [8.569, 2.618, 14.997], [8.39, 7.757, 13.242]]}, "run_times": ["melt and quench of 2 cells with the learned potential PET-MAD, 64 runs (166 atoms): 2,355 to 5,177 s each on 4 vCPUs (AMD EPYC, Intel Xeon).", "r²SCAN relaxation, 128 runs (166 atoms): 123 to 894 s each on 16 vCPUs (AMD EPYC, Intel Xeon).", "HSE06 single point, 4 runs (166 atoms): 862 to 1,132 s each on 16 vCPUs (Intel Xeon)."]}